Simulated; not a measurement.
{"formula": "Co2AuSi4", "space_group": "R-3m", "property": "optical response and colour of a metal", "method": {"name": "r²SCAN", "program": "dft", "known_error": "In our tests on 21 metals, its reflectance near 633 nm missed the measured one by 4 percentage points in the median, but by 19 to 28 in copper, TiN and AuAl₂, and in an earlier test by 38 in VN."}, "notes": ["The spectrum is that of independent particles, without local fields or spin–orbit coupling. The free electrons' damping isn't calculated, but taken as 0.1 eV. The transitions between bands are smeared by 0.1 eV, and their lifetimes, which would smooth peaks and dips, are left out.", "A reflectance is a flat surface's at normal incidence, and the colour is that of its mirror reflection in daylight. They and ε are means over polarisations. The film is free-standing and has that mean ε, and the sunlight is AM1.5G. The sphere is far smaller than the wavelength, and a value for a range is a mean over photon energy. The dip is the lowest clear local minimum from 390 to 750 nm, and its place is only rough.", "The lowest plasmon is taken as the first energy at which ε₁ rises through zero with an ε₂ under 2, or under 5 if that zero is sharp. The strongest peak of energy loss can lie far higher. Over 8 eV ε₁ often grazes zero, so the plasmon can be many eV wide, and another zero could have counted. Its energy hasn't been tested against measurement.", "The remaining notes are on the crystal's structure and ground state.", "r²SCAN puts the magnetic metals Cr, Fe and Co too low in energy beside many of their compounds, so one that has been made can seem unstable, most of all where that element is among its competing phases."], "values": {"unscreened_plasma_energy_of_free_electrons_eV": 5.71, "least_unscreened_plasma_energy_over_polarisations_eV": 2.63, "polarisation_of_plasmon_and_onset": "across c", "lowest_plasmon_eV": 19.27, "interband_onset_eV": null, "reflectance_percent": {"450 nm": 39, "550 nm": 43, "633 nm": 56, "650 nm": 56}, "permittivity_at_633_nm": {"ε1": -1.0, "ε2": 12}, "dip_in_reflectance": {"wavelength_nm": 490, "reflectance_percent": 36}, "interband_ε2": {"0.5 eV": 37, "0.75 eV": 20, "1 eV": 13, "1.25 eV": 12, "1.5 eV": 14, "2 eV": 11, "3 eV": 11, "5 eV": 12}, "plasmonic_quality_−ε1/ε2_at_633_nm": 0.09, "colour_CIELAB": {"L*": 73, "a*": 9, "b*": 7, "C*": 12}, "sunlight_absorbed_by_an_opaque_piece_percent": 44, "daylight_through_a_10_nm_film_percent": 41, "width_of_hyperbolic_range_eV": 0.15, "absorption_of_a_small_sphere_in_water_um2_per_um3": {"400 to 700 nm": 17, "700 to 1350 nm": 5.5}, "mean_interband_ε2_from_800_to_2500_nm": 17}, "structure": {"cell": {"a": 3.677, "c": 24.712}, "sites": [["Co", "6c", 0, 0, 0.1031], ["Au", "3a", 0, 0, 0], ["Si", "6c", 0, 0, 0.1959], ["Si", "6c", 0, 0, 0.4026]], "relaxed_in": "r²SCAN", "starting_structure": "a calculated one from the Alexandria database"}, "ground_state": {"method": "r²SCAN", "program": "dft", "energy_above_hull_meV_per_atom": 61, "magnetic_order": "none"}, "notes_on_the_results": {"notes": ["The free electrons' plasma energy is 5.71 eV (6.7 across c and 2.6 along c). The plasmon is given for light polarised across c, where the crystal conducts best. That polarisation's ε₁ first rises through zero at 2.37 eV, but with an ε₂ of 7.8 that is too damped to count as a plasmon. The lowest zero that is sharp, or has little loss, is the plasmon at 19.27 eV.", "Up to 8 eV, the mean ε₂ of the transitions between bands has local peaks of 15 at 1.6 eV and 13 at 3.5 eV. For light polarised across c, the ε₂ of the transitions between bands is already over 1 at 0.3 eV, the lowest energy that is looked at, so no onset is given. A clear window, in which it stays under 1 just above the plasmon, is looked for only where the plasmon lies under 5 eV.", "At 633 nm, by axis, ε is −7.8 + 11i across c and 13 + 13i along c. Depending on the polarisation, it reflects 62% across c and 42% along c, a contrast of 20 points.", "Between 0.5 and 5 eV, a small sphere of it in water absorbs with its most prominent peak at 2.27 eV, where its cross-section for each volume is 22 μm² per μm³ and ε is −1.6 + 8.0i for the polarisation that absorbs most. By 5 eV that cross-section has risen further, to 39. The sphere's plasmon needs ε₁ near −3.5 and a small ε₂.", "From 1.13 eV to 1.28 eV the crystal is hyperbolic: ε₁ is negative for one polarisation and positive for another, and in both larger in size than ε₂. The loss matters least at 1.19 eV, where ε is −21 + 16i across c and 10 + 7.8i along c. Its lower end is set by the positive ε₁, and just beyond it ε is 8.2 + 8.3i along c. Its upper end is set by the negative ε₁, and just beyond it ε is −16 + 16i across c."]}, "run_times": {"this_property": ["r²SCAN single point with independent-particle optics (7 atoms, 722 k-points, 361-point k-mesh for the optics, 77 bands, k·p interpolation between the k-points): 48 s on 4 vCPUs (AMD EPYC)."]}}